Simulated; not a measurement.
{"formula": "Sr2Cu3O5", "space_group": "Cmmm", "property": "barrier to an ion's migration", "of": {"ion": "O", "charge": -2, "mechanism": "vacancy", "path": "the easiest"}, "method": {"name": "r²SCAN in a supercell, on paths from nudged elastic bands in the learned potential PET-OMat", "program": "The DFT code, with UPET 0.3.1 and ASE 3.30 for the paths", "known_error": "For doubly charged ions in magnets we have compared only two barriers with measurements, and r²SCAN+U was within the measured range for Co in CoO, and 0.4 eV above it for Ni in NiO, where half of that came from a saddle that ended in a higher electronic state."}, "notes": ["The barrier is the least energy, above the lowest form of one isolated vacancy, at which the hops that were found join into an endless path. The energy to make the vacancy, its binding to other defects, and zero-point motion are left out.", "The supercell has 80 atoms and repeats every 10.5 Å, with the crystal's lattice held. The vacancy is made by removing O²⁻, against a uniform background charge, so no polaron goes with it.", "The potential's own figures and the size corrections come from structures that the learned potential PET-OMat relaxed and DFT didn't. The potential was trained on PBE, and has no notion of charge.", "Each energy has its own size correction, for the strain between the defect and its periodic copies, which the potential finds in a cell of 320 atoms. By a sum over point charges, the charge's interaction with its copies makes the barrier too high by about 0.7 eV divided by the static permittivity, which wasn't calculated.", "An element's sites are numbered in the order in which the structure lists them.", "The search follows a limited number of forms and hops, and can miss a lower path.", "Fixed settings of the search for hops, unless a run says otherwise: BFGS relaxes the defect's forms to 0.015 eV/Å or for 150 steps, whichever comes first. Each hop is first relaxed halfway along, in up to 5 of the roomiest ways past the atoms in between. Only hops that may bear on a barrier, and a few more, get a band, by one of those ways. Another way gets one only if its middle lies below that band's top, so a lower way can be missed. A band starts with 5 to 9 images between its ends, and has springs of 1 eV/Å² and the improved tangent. FIRE moves it to 0.3 eV/Å or for 25 steps, and then, with its top image climbing and looser limits for the others, to 0.04 eV/Å or for 80 steps. A band that passes a resting place is split there. A top image that hasn't settled is then moved on its own, by BFGS. A hop is given up if its ends relax to other places, if over 0.12 eV/Å is left on its top image, or if an atom jumps over 2.2 Å between images. In a larger cell BFGS relaxes each form and saddle to 0.01 eV/Å or for 110 steps, with a saddle kept from moving along its unstable mode, or along its band if none is found. It counts as lost there if its fastest atom's distance to one of its 4 nearest neighbours changes by over 0.3 Å. Any band still running 120 minutes into the search is stopped, and so is any relaxation at 180 minutes.", "Fixed settings of the denser bands in PET-OMat: up to 12 hops that still have no saddle, and may decide the easiest path or the barrier that was asked for, get such bands from two starts, and keep the lower. Those have 7 to 35 images between their ends, whatever number the run has set, and springs of 5 eV/Å². FIRE moves them whole for up to 250 steps, and only then do their top images climb, by BFGS. They are given up 220 minutes into the search, and in this potential the search's other two limits on time are 180 minutes longer than usual.", "Fixed settings of DFT's correction of a hop: it takes up to 10 quasi-Newton steps, which start from the potential's force constants and move no atom over 0.2 Å. They end once the next is predicted to change the energy by under 0.02 eV, or 0.06 after the last that is allowed, and that change is added. A saddle whose first forces reach 0.15 eV/Å (rms) is also tested by a step off it, if any step is left.", "The remaining notes are on the crystal's structure and ground state.", "r²SCAN can choose the wrong magnetic order, or give one to a crystal that really has none."], "caution": "Some of these results are doubtful; see the notes after them.", "structure": {"cell": {"a": 3.916, "b": 19.346, "c": 3.473}, "sites": [["Sr", "4i", 0, 0.1017, 0], ["Cu", "2c", 0.5, 0, 0.5], ["Cu", "4j", 0, 0.3009, 0.5], ["O", "2d", 0, 0, 0.5], ["O", "4j", 0, 0.203, 0.5], ["O", "4j", 0, 0.3998, 0.5]], "relaxed_in": "r²SCAN", "starting_structure": "a calculated one from the Materials Project"}, "values": {"barrier_eV": 1.0, "path_crosses_the_crystal": "along c", "hops_calculated_in_DFT": [{"between": "O2 and O2", "length_Å": 3.47, "direction": "along c", "saddle_above_the_lowest_form_eV": 1.0}, {"between": "O2 and O2", "length_Å": 2.67, "direction": "in the ab plane", "saddle_above_the_lowest_form_eV": 1.08}], "neighbours_of_the_moving_ion": {"at_the_limiting_saddle": "4 Cu at 2.02 to 2.33 Å and 1 Sr at 2.49 Å", "nearest_other_atom_there": "O at 2.76 Å", "nearest_Cu_there_had_they_not_moved": "2.29 to 2.52 Å", "nearest_Cu_when_it_is_on_its_lattice_site": "3 at 1.89 to 1.96 Å"}, "size_correction_in_the_barrier_eV": 0.0, "by_the_learned_potential_alone": {"barrier_eV": 0.96, "energies_along_the_limiting_hop_without_size_correction_eV": [0.0, 0.14, 0.5, 0.86, 0.96, 0.84, 0.44, 0.12, 0.0], "limiting_hop_bows_by_Å": 0.5}}, "ground_state": {"method": "r²SCAN", "program": "dft", "energy_above_hull_meV_per_atom": 7, "magnetic_order": "antiferromagnetic"}, "notes_on_the_results": {"notes": ["As the potential relaxes it, without DFT, the vacancy is lowest at O2. It is 0.42 eV higher at O1 and 0.73 eV higher at O3.", "The supercell's net moment is 0.0 μB with the vacancy at rest, and 0.0 at the saddle. Each was started from one pattern of spins, and other states of the spins or orbitals, which weren't searched, could shift the barrier.", "On the potential's vacancy and saddle, r²SCAN found forces of 0.23 eV/Å (rms). Relaxing them in r²SCAN moved atoms by up to 0.16 Å. That took 1 step for the vacancy and 4 steps for the saddle.", "Of 15 candidate hops, the potential has a finished band for 9. With no correction for the cell's size, it has the limiting hop's top at 0.96 eV. The lowest hops that this calculation left to the potential are one from O1 to O1, of 3.47 Å along c, with its top at 1.43 eV; one from O3 to O3, of 3.47 Å along c, at 1.63 eV; one from O2 to O3, of 2.79 Å in the ab plane, at 1.66 eV. Those with no finished band include one from O2 to O3, of 3.81 Å along b, whose roughly relaxed middle lies at 2.14 eV.", "By the potential alone, on structures that it relaxed and with its size corrections, joining hops into one network in the ac plane takes 0.05 eV more than its own easiest path.", "Joining hops into one network in all three directions takes 1.56 eV without a size correction, by a calculation that rests partly on structures which only the potential relaxed.", "To the potential this lattice is squeezed, with a mean pressure of 3.8 GPa, which can shift its own values. PET-OMat takes no spins as input, and learned mostly from parallel ones.", "In the supercell the potential has 0.96 eV for the saddle that limits its own easiest path, and on the same structures, with no atom moved, a second potential, MACE-MPA-0, has 0.79 eV.", "The remaining notes are on the crystal's structure and ground state.", "Learned potentials relaxed some other structures of this formula and put them higher, and DFT didn't calculate them, so one may still be lower.", "Without a U, the gap in r²SCAN of a compound with moments on an open d shell can be several times too narrow."]}, "run_times": {"this_property": ["The learned potential PET-OMat, relaxations and nudged elastic bands for a vacancy's hops, then single points of the smaller cell in MACE-MPA-0 (79 atoms, at least 9 paths, minima and saddles relaxed again with 319 atoms): 8.2 min on 16 vCPUs (Intel Xeon).", "The learned potential PET-OMat, finite-difference Hessian to precondition DFT's steps, 3 runs (79 atoms): 45 to 74 s each on 4 vCPUs, summing to 2.8 min.", "r²SCAN single point, 12 runs (79 atoms, 8 k-points, spin-polarised, charged cell): 60 to 98 s each on 16 vCPUs (AMD EPYC), summing to 16 min.", "Together these used 6.6 vCPU-hours."]}}